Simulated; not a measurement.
{"formula": "Cs2In7Bi", "space_group": "P-4m2", "property": "plasma frequency and Fermi velocity", "method": {"name": "r²SCAN", "program": "The DFT code and BoltzTraP2 26.3.1", "known_error": "In our tests on 28 metals, its plasma frequencies missed the measured ones by 13% in the median and were mostly too high, most of all in the magnets Fe and FeSn, at 1.7 and 2.6 times the measured."}, "notes": ["BoltzTraP2 interpolated the bands from 1050 irreducible k-points. The sums over the Fermi surface are at 300 K, without spin–orbit coupling. The plasma frequency is Drude's, unscreened. All electrons are taken to have one mean free path λ, which isn't calculated. Correlations that make electrons heavier are left out."], "structure": {"cell": {"a": 5.225, "c": 12.381}, "sites": [["Cs", "2g", 0, 0.5, 0.2487], ["In", "1a", 0, 0, 0], ["In", "1b", 0.5, 0.5, 0], ["In", "1c", 0.5, 0.5, 0.5], ["In", "2g", 0, 0.5, 0.6356], ["In", "2g", 0, 0.5, 0.8748], ["Bi", "1d", 0, 0, 0.5]], "relaxed_in": "r²SCAN", "starting_structure": "a calculated one from the Alexandria database"}, "values": {"plasma_frequency_eV": 3.49, "rms_fermi_velocity_1e5_m_per_s": 6.42, "resistivity_times_mean_free_path_1e-16_ohm_m2": 27.9, "lowest_plasma_frequency_eV": 1.4, "highest_plasma_frequency_eV": 4.16, "resistivity_times_mean_free_path_along_best_axis_1e-16_ohm_m2": 19.9, "resistivity_times_mean_free_path_along_worst_axis_1e-16_ohm_m2": 141}, "ground_state": {"method": "r²SCAN", "program": "dft", "energy_above_hull_meV_per_atom": 22, "magnetic_order": "none"}, "notes_on_the_results": {"notes": ["The plasma frequency is 4.16 eV in the ab plane and 1.40 along c, with a root mean square of 3.49. On their own k-mesh, these sums have 0.38 states per eV and atom at the Fermi level.", "The resistivity times λ is 19.9 × 10⁻¹⁶ Ω m² in the ab plane and 141 along c, with a harmonic mean of 27.9."]}, "run_times": {"this_property": ["r²SCAN single point with band energies (10 atoms, 128 k-points, bands at 40 k-points): 45 s on 4 vCPUs (Intel Xeon).", "r²SCAN single point with band energies, 8 runs (10 atoms, 128 k-points): from 21 s (bands at 72 k-points) to 81 s (bands at 1,050 k-points) on 16 vCPUs, summing to 5.0 min.", "BoltzTraP2, band interpolation and Boltzmann transport, 5 runs (10 atoms, 6 bands): from 3 s (40 irreducible k-points) to 14 s (1,050 irreducible k-points) on 4 vCPUs (AMD EPYC), summing to 30 s.", "Together these used 86 vCPU-minutes."]}}